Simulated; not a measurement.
{"material": "amorphous Si₀.₆Ga₀.₄O₁.₈ on monolayer MoS₂", "family": "amorphous insulators on monolayer channels", "design": {"channel": "MoS2", "host": "Si", "guest": "Ga", "share": 0.4, "nitrogen": 0}, "what": "one cell of amorphous Si₀.₆Ga₀.₄O₁.₈", "formula": "Ga16O72Si24", "method": "Quenched from the melt with the learned potential PET-MAD, which also gave the vibrations, and relaxed with its cell in r²SCAN (our DFT code). The gap with vibrations is from one snapshot, so its difference from the gap at rest is noisy. A gap is at Γ. It passes over one filled level for every 20 anions, and up to as many empty ones that are spread over fewer than ten atoms. The optical permittivity is from r²SCAN in VASP.", "check_against_measurements": {"summary": "This method failed its check, against 20 barriers for holes by photoemission on MoS₂ and WS₂ of one or more layers. A change of insulator was 1.31 eV off (root mean square), where 0.5 was allowed and predicting no change gives 1.28. The values were 1.0 eV off, and the worst, one each of TiO₂ and ZnO, 2.5 eV. Three changes of channel on silica were 0.95 eV off, against 0.57. Six conduction edges by internal photoemission were from 0.4 eV too low to 1.4 eV too high. These figures are from before hydrogen was tethered to the anions in the melt. The channel's gap, which the barrier for electrons subtracts, is unchecked, as are the density, the permittivity and the bonds.", "properties": {}}, "caveats": ["By our own rule, a cell is partly crystallised if its cations' strongest Bragg peak is over half a perfect crystal's. Glassy ones have 0.15 to 0.4 of it, and some lie between.", "The hybrid's gaps of these glasses can miss those of real films by about 2 eV either way. Silica's is 9.9 eV against a measured 8.9 (Afanas'ev and Stesmans, 2000)."], "quench_ps": 13.8, "partly_crystallised": false, "density_g_cm3": 2.872, "optical_permittivity_zz": 2.343, "gap_ev": {"r2scan": 3.704, "hse06": 4.87, "dielectric_dependent_pbe0": 7.482, "dielectric_dependent_pbe0_with_vibrations": 7.251}, "cations": {"Ga": {"anions_around": 4.25, "median_bond_angstrom": 1.85}, "Si": {"anions_around": 3.958, "median_bond_angstrom": 1.623}}, "largest_force_left_ev_angstrom": 0.205, "structure_from_learned_potential": {"lattice_angstrom": [[11.942, 0.0, 0.0], [0.0, 11.942, 0.0], [0.0, 0.0, 11.942]], "sites_fractional": [["O", 0.6775, 0.7721, 0.5771], ["Ga", 0.2268, 0.783, 0.5124], ["Ga", 0.8965, 0.7805, 0.067], ["Ga", 0.0659, 0.4227, 0.3648], ["Si", 0.6915, 0.3239, 0.6358], ["O", 0.2024, 0.4718, 0.4521], ["O", 0.7877, 0.4018, 0.3089], ["O", 0.6519, 0.9431, 0.9854], ["Si", 0.5751, 0.6934, 0.5265], ["O", 0.436, 0.8179, 0.9865], ["O", 0.3971, 0.845, 0.7712], ["Si", 0.4905, 0.4853, 0.636], ["Ga", 0.1455, 0.7678, 0.0364], ["O", 0.0028, 0.3204, 0.7123], ["O", 0.4963, 0.1519, 0.0223], ["O", 0.3837, 0.2979, 0.1529], ["O", 0.2388, 0.8801, 0.0757], ["O", 0.7606, 0.6067, 0.2051], ["O", 0.132, 0.3542, 0.2496], ["Ga", 0.6989, 0.8477, 0.8756], ["Si", 0.156, 0.0051, 0.7008], ["Si", 0.9754, 0.6671, 0.4387], ["Ga", 0.7189, 0.6925, 0.325], ["Ga", 0.8517, 0.0966, 0.4994], ["O", 0.812, 0.0976, 0.0498], ["O", 0.4111, 0.4476, 0.7417], ["Si", 0.7821, 0.6108, 0.8916], ["O", 0.2655, 0.7227, 0.381], ["O", 0.5341, 0.3693, 0.9913], ["Ga", 0.265, 0.6729, 0.7693], ["O", 0.104, 0.9118, 0.6143], ["Si", 0.1986, 0.5313, 0.9394], ["O", 0.0195, 0.8535, 0.991], ["O", 0.2116, 0.5062, 0.8009], ["O", 0.7929, 0.741, 0.9483], ["O", 0.0876, 0.4832, 0.9985], ["Si", 0.749, 0.8785, 0.607], ["O", 0.9823, 0.7822, 0.7891], ["Si", 0.9961, 0.8941, 0.8615], ["O", 0.316, 0.5028, 0.2529], ["Si", 0.4689, 0.2745, 0.0575], ["O", 0.5206, 0.6155, 0.6255], ["Si", 0.8331, 0.095, 0.9188], ["Si", 0.6091, 0.4805, 0.0325], ["O", 0.9114, 0.1913, 0.8641], ["O", 0.6308, 0.2028, 0.6339], ["O", 0.0515, 0.7871, 0.4596], ["O", 0.5897, 0.7528, 0.8382], ["Si", 0.4365, 0.9085, 0.4903], ["Si", 0.831, 0.3303, 0.4157], ["O", 0.9222, 0.4692, 0.1504], ["O", 0.1802, 0.669, 0.9183], ["O", 0.8249, 0.1966, 0.3941], ["O", 0.6695, 0.5439, 0.9275], ["O", 0.439, 0.8761, 0.1941], ["Si", 0.5496, 0.914, 0.2687], ["O", 0.2888, 0.0181, 0.7161], ["O", 0.3181, 0.2945, 0.4023], ["O", 0.7506, 0.3583, 0.5202], ["O", 0.2114, 0.698, 0.6371], ["O", 0.6021, 0.4191, 0.6604], ["O", 0.6318, 0.8112, 0.2916], ["O", 0.6195, 0.0137, 0.208], ["O", 0.9572, 0.3674, 0.4471], ["O", 0.3024, 0.9132, 0.501], ["O", 0.8606, 0.7079, 0.3873], ["O", 0.1102, 0.1219, 0.6558], ["Ga", 0.376, 0.5589, 0.12], ["Si", 0.4595, 0.7642, 0.8643], ["Si", 0.4161, 0.9715, 0.724], ["O", 0.7841, 0.3292, 0.7372], ["O", 0.4172, 0.4493, 0.5265], ["O", 0.7997, 0.6266, 0.7594], ["O", 0.966, 0.6179, 0.5659], ["O", 0.8828, 0.9712, 0.8768], ["O", 0.8884, 0.5502, 0.9494], ["Ga", 0.5768, 0.0653, 0.9285], ["Si", 0.792, 0.4766, 0.1976], ["Si", 0.9983, 0.8924, 0.5306], ["Si", 0.8932, 0.2492, 0.7405], ["O", 0.3923, 0.6492, 0.8445], ["O", 0.7054, 0.4213, 0.1077], ["O", 0.4945, 0.9653, 0.3833], ["O", 0.2471, 0.354, 0.6239], ["O", 0.7333, 0.999, 0.5457], ["O", 0.7103, 0.114, 0.8527], ["O", 0.0545, 0.5858, 0.3566], ["O", 0.4749, 0.7781, 0.4963], ["O", 0.4968, 0.0429, 0.8039], ["O", 0.6287, 0.6211, 0.4286], ["Ga", 0.1367, 0.2546, 0.7129], ["Ga", 0.9164, 0.6902, 0.6868], ["Ga", 0.227, 0.5881, 0.3478], ["Si", 0.3607, 0.8217, 0.1006], ["O", 0.4813, 0.9718, 0.6048], ["O", 0.3097, 0.6959, 0.1261], ["O", 0.8842, 0.8416, 0.5996], ["O", 0.7197, 0.922, 0.735], ["O", 0.2435, 0.2923, 0.8192], ["O", 0.0115, 0.6704, 0.0916], ["Ga", 0.2821, 0.3469, 0.2604], ["Ga", 0.7377, 0.9815, 0.1219], ["O", 0.5249, 0.5596, 0.0996], ["O", 0.101, 0.9694, 0.821], ["Ga", 0.6999, 0.084, 0.6938], ["Si", 0.288, 0.3998, 0.7524], ["Si", 0.3009, 0.3871, 0.4964], ["Si", 0.9771, 0.5402, 0.0504], ["O", 0.8315, 0.8704, 0.1611], ["O", 0.8571, 0.1421, 0.6558], ["O", 0.9611, 0.9995, 0.4639], ["O", 0.3048, 0.4865, 0.0041]]}, "structure_after_r2scan": {"lattice_angstrom": [[11.746, -0.035, 0.271], [-0.035, 12.172, 0.014], [0.271, 0.014, 11.902]], "sites_fractional": [["O", 0.6932, 0.782, 0.5568], ["Ga", 0.196, 0.7584, 0.5071], ["Ga", 0.8363, 0.711, 0.0861], ["Ga", 0.0888, 0.4788, 0.3468], ["Si", 0.7114, 0.3288, 0.6263], ["O", 0.2302, 0.5129, 0.4344], ["O", 0.7862, 0.4112, 0.3139], ["O", 0.6213, 0.9095, 0.9834], ["Si", 0.6067, 0.6843, 0.521], ["O", 0.3541, 0.8096, 0.0015], ["O", 0.4431, 0.9281, 0.842], ["Si", 0.5096, 0.4859, 0.629], ["Ga", 0.0965, 0.7637, 0.0599], ["O", 0.002, 0.336, 0.7563], ["O", 0.4892, 0.1317, 0.0008], ["O", 0.3876, 0.2782, 0.1466], ["O", 0.1897, 0.8231, 0.1546], ["O", 0.7708, 0.6034, 0.189], ["O", 0.1744, 0.422, 0.2312], ["Ga", 0.6553, 0.7885, 0.8912], ["Si", 0.1589, 0.0143, 0.7158], ["Si", 0.9617, 0.6987, 0.4101], ["Ga", 0.7182, 0.7194, 0.2998], ["Ga", 0.8481, 0.1221, 0.5187], ["O", 0.7941, 0.055, 0.037], ["O", 0.4178, 0.485, 0.7365], ["Si", 0.8052, 0.5767, 0.8706], ["O", 0.2743, 0.7278, 0.3796], ["O", 0.5507, 0.3437, 0.9894], ["Ga", 0.1707, 0.7203, 0.7802], ["O", 0.0946, 0.9516, 0.6157], ["Si", 0.21, 0.5496, 0.9429], ["O", 0.9972, 0.8573, 0.0014], ["O", 0.2107, 0.5334, 0.8042], ["O", 0.7693, 0.6924, 0.9448], ["O", 0.1096, 0.4799, 0.0068], ["Si", 0.7538, 0.8669, 0.6364], ["O", 0.0115, 0.7701, 0.8006], ["Si", 0.0023, 0.8879, 0.8702], ["O", 0.3981, 0.492, 0.2487], ["Si", 0.4745, 0.2502, 0.0487], ["O", 0.5853, 0.5953, 0.6224], ["Si", 0.825, 0.0712, 0.9065], ["Si", 0.6323, 0.4537, 0.0088], ["O", 0.889, 0.186, 0.8757], ["O", 0.687, 0.2017, 0.5875], ["O", 0.047, 0.8116, 0.4571], ["O", 0.5195, 0.7247, 0.8688], ["Si", 0.429, 0.8627, 0.5103], ["Si", 0.8555, 0.3524, 0.415], ["O", 0.9292, 0.4529, 0.1483], ["O", 0.1674, 0.6787, 0.9422], ["O", 0.8474, 0.2204, 0.4062], ["O", 0.6978, 0.4929, 0.8918], ["O", 0.4032, 0.8914, 0.1981], ["Si", 0.5183, 0.8983, 0.2716], ["O", 0.2965, 0.0227, 0.7066], ["O", 0.3185, 0.3177, 0.4078], ["O", 0.7853, 0.391, 0.5299], ["O", 0.126, 0.6912, 0.6368], ["O", 0.5881, 0.3817, 0.6501], ["O", 0.5808, 0.7813, 0.2695], ["O", 0.6021, 0.9931, 0.2178], ["O", 0.9848, 0.3939, 0.4172], ["O", 0.2961, 0.8629, 0.5469], ["O", 0.8611, 0.7557, 0.3476], ["O", 0.1178, 0.1373, 0.725], ["Ga", 0.4169, 0.5573, 0.1057], ["Si", 0.4061, 0.7965, 0.8757], ["Si", 0.4259, 0.992, 0.7196], ["O", 0.7786, 0.3225, 0.7427], ["O", 0.4325, 0.4719, 0.5191], ["O", 0.8442, 0.611, 0.7469], ["O", 0.9279, 0.6385, 0.5268], ["O", 0.8981, 0.9695, 0.8486], ["O", 0.9072, 0.5241, 0.9393], ["Ga", 0.559, 0.029, 0.9093], ["Si", 0.7968, 0.4695, 0.1946], ["Si", 0.993, 0.9142, 0.536], ["Si", 0.8951, 0.2509, 0.7543], ["O", 0.3158, 0.7667, 0.7836], ["O", 0.7182, 0.4118, 0.1025], ["O", 0.4712, 0.9299, 0.3987], ["O", 0.2478, 0.3974, 0.621], ["O", 0.736, 0.9947, 0.5988], ["O", 0.7018, 0.0789, 0.8404], ["O", 0.0454, 0.6227, 0.3326], ["O", 0.4824, 0.7405, 0.509], ["O", 0.5122, 0.0923, 0.752], ["O", 0.6584, 0.6272, 0.4107], ["Ga", 0.1374, 0.2748, 0.7592], ["Ga", 0.954, 0.6893, 0.6651], ["Ga", 0.315, 0.6034, 0.3202], ["Si", 0.3252, 0.8054, 0.1363], ["O", 0.486, 0.9304, 0.6153], ["O", 0.3514, 0.6783, 0.1731], ["O", 0.8956, 0.8465, 0.6196], ["O", 0.7143, 0.8501, 0.7643], ["O", 0.2632, 0.3281, 0.82], ["O", 0.9847, 0.6531, 0.0885], ["Ga", 0.3092, 0.3605, 0.2592], ["Ga", 0.7073, 0.9507, 0.1118], ["O", 0.5607, 0.5551, 0.0561], ["O", 0.1244, 0.9454, 0.8306], ["Ga", 0.6609, 0.0946, 0.6898], ["Si", 0.2913, 0.4369, 0.7445], ["Si", 0.3082, 0.4191, 0.4932], ["Si", 0.9858, 0.5219, 0.046], ["O", 0.7787, 0.8265, 0.1551], ["O", 0.8983, 0.1602, 0.6564], ["O", 0.9365, 0.0079, 0.4675], ["O", 0.33, 0.5218, 0.9891]]}, "run_times": ["r²SCAN and HSE06 on the channel in our DFT code, 2 runs (3 to 12 atoms): 8 to 30 s each on 16 vCPUs (AMD EPYC, Intel Xeon).", "melt, quench and vibrations of the glass with PET-MAD, 6 runs (112 atoms): 2,393 to 4,398 s each on 4 vCPUs (AMD EPYC).", "r²SCAN relaxation of the glass in our DFT code, 6 runs (112 atoms): 117 to 2,294 s each on 16 vCPUs (AMD EPYC, Intel Xeon).", "levels of the glass in our DFT code, once with HSE06 and twice with dielectric-dependent PBE0, 6 runs (112 atoms): 257 to 358 s each on 16 vCPUs (AMD EPYC).", "melt and quench of the film with PET-MAD, 16 runs (138 atoms): 972 to 2,376 s each on 4 vCPUs (AMD EPYC, Intel Xeon).", "relaxation of the sheet on the film with PET-MAD and D3, 16 runs (174 atoms): 334 to 1,632 s each on 4 vCPUs (AMD EPYC, Intel Xeon).", "r²SCAN+rVV10 relaxation of the stack in our DFT code, 16 runs (174 atoms): 50 to 188 s each on 16 vCPUs (AMD EPYC, Intel Xeon)."]}